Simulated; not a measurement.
{"material": "amorphous Ta₇₀Si₂₁La₉ oxide", "family": "optical oxide films and glasses", "design": {"base": "Ta", "second": "Si", "second_percent": 21, "third": "La", "third_percent": 9, "fourth": null, "fourth_percent": 0}, "nominal_atomic_percent": {"La": 2.72, "O": 69.74, "Si": 6.35, "Ta": 21.18}, "method": "One cell of this glass, which learned potentials quenched from the melt and DFT then relaxed. One cell's values scatter about the glass's. Springs kept the hot anions from pairing. So fast a quench leaves more disorder than a real glass has, and the composition may really crystallise or unmix. VASP then calculated the cells in r²SCAN+rVV10 at one k-point, without spin. A cell counts as relaxed if no force is over 0.15 eV/Å. A learned potential proposes how the ions follow a strain or a field, and directions in which it slides are pinned. That can leave one cell's modulus a fifth too high. The moduli are Voigt's averages, an upper bound. Neighbours are counted within 1.32 times the cation's usual distance to its three nearest anions, and their means are over the cations. The mean bond length averages each kind of bond's median. The formation energy is from the elements' crystals and molecules, whose runs had their own cutoff and k-meshes, with no correction. The electrons' responses are plain r²SCAN's. The spectrum is of independent electrons on a finer mesh, with the empty bands raised by HSE06's shift. Tauc's line is fitted where α is 30,000 to 200,000 per cm, and no gap is given where it ends well below the cells' lowest transitions. The index is at 633 nm, from ε∞ in a finite field, with that spectrum's dispersion.", "check_against_measurements": {"summary": "Against measurements on dense films and bulk glasses of oxides and oxynitrides, this method's mean error, and its root-mean-square error in a change, were: density 1% low and 5% (45 cases); Young's modulus 18% low and 21% (29 cases); index 1% high and 3% (34 cases); dielectric constant κ 3% low and 37% (76 cases); Tauc gap 13% low and 23% (31 cases, and 1 with no value). Over amorphous materials of all sorts, they were 1% high and 2% for 50 bond lengths, and 1% high and 13% for 53 coordination numbers. No formation energy or thermal conductivity was compared.", "properties": {"density": {"bar": "met", "least_change_taken_as_resolved": "12%"}, "Young's modulus": {"bar": "missed, with an error in a change of 21% (23% among films), against a bar of 11% and 64% for predicting no change", "least_change_taken_as_resolved": "26%"}, "refractive index": {"bar": "missed, with an error in a change of 4.1% among films, against a bar of 3.5% and 19% for predicting no change", "least_change_taken_as_resolved": "7%"}, "dielectric constant κ": {"bar": "missed, with an error in a change of 37% (45% among films), against a bar of 15% and 90% for predicting no change", "least_change_taken_as_resolved": "57%"}, "Tauc gap": {"bar": "missed, with an error in a change of 23%, against a bar of 9% and 39% for predicting no change", "least_change_taken_as_resolved": "26%"}, "mean bond length": {"bar": "missed, with an error in a change of 2.7% among films, against a bar of 2% and 22% for predicting no change", "least_change_taken_as_resolved": "4%"}, "mean coordination number": {"bar": "missed, with an error in a change of 13% (15% among films), against a bar of 10% and 69% for predicting no change", "least_change_taken_as_resolved": "17%"}}}, "atoms_in_the_cell": {"La": 3, "O": 69, "Si": 6, "Ta": 21}, "density_g_per_cm3": 6.979, "youngs_modulus_gpa": 91.459, "mean_coordination": 5.5, "mean_bond_length_angstrom": 1.994, "formation_energy_ev_per_atom": -3.101, "bulk_modulus_gpa": 61.522, "shear_modulus_gpa": 36.518, "failures": [], "structure_from_the_learned_potential": {"cubic_cell_side_angstrom": 10.968, "positions_angstrom": {"La": [[9.457, 8.8, 2.47], [0.843, 10.686, 0.009], [8.242, 10.358, 9.694]], "O": [[2.953, 4.699, 2.156], [3.146, 4.521, 4.975], [9.883, 8.775, 10.963], [4.186, 4.579, 10.408], [3.092, 10.882, 2.174], [9.029, 9.601, 5.513], [2.321, 1.26, 8.49], [0.893, 5.979, 3.572], [4.298, 5.719, 7.93], [7.968, 10.518, 3.442], [7.439, 7.401, 5.901], [8.975, 8.803, 8.189], [1.961, 2.794, 10.657], [7.165, 4.406, 9.01], [0.537, 9.845, 2.214], [4.554, 0.469, 7.363], [2.153, 4.533, 8.622], [8.818, 10.94, 1.033], [3.02, 6.805, 10.119], [6.333, 3.295, 6.352], [1.66, 9.373, 4.453], [5.711, 10.552, 2.199], [7.866, 1.697, 8.387], [10.949, 0.823, 4.197], [3.385, 3.292, 6.987], [0.024, 7.977, 6.078], [7.348, 2.177, 2.923], [0.415, 6.919, 9.857], [10.627, 3.999, 8.687], [4.668, 9.377, 4.116], [10.414, 6.773, 1.457], [4.622, 8.727, 0.798], [5.565, 6.866, 9.94], [2.023, 7.206, 7.777], [1.648, 9.978, 7.368], [8.917, 6.201, 10.38], [6.28, 1.005, 0.294], [4.005, 2.374, 1.233], [10.322, 0.867, 9.651], [4.679, 9.235, 9.125], [3.785, 9.268, 6.576], [3.184, 7.555, 2.75], [6.494, 3.898, 0.634], [0.377, 4.134, 1.681], [6.567, 10.581, 5.724], [0.794, 5.11, 6.526], [1.146, 2.552, 5.753], [2.855, 0.497, 5.038], [10.072, 3.697, 4.051], [6.98, 7.947, 2.838], [9.482, 6.156, 7.325], [5.22, 6.211, 1.64], [5.216, 6.691, 4.11], [4.952, 1.743, 4.848], [1.962, 9.122, 9.661], [3.498, 0.179, 10.36], [9.094, 6.619, 3.778], [7.309, 4.716, 4.458], [4.909, 2.53, 9.052], [0.96, 1.34, 1.721], [8.408, 1.383, 5.22], [9.457, 3.604, 6.627], [8.705, 4.728, 1.707], [9.018, 3.003, 10.436], [2.369, 2.421, 3.408], [10.322, 1.302, 7.084], [6.89, 8.985, 10.644], [5.229, 3.831, 3.202], [2.729, 6.857, 5.491]], "Si": [[8.024, 10.762, 5.048], [1.814, 7.539, 9.362], [10.142, 7.167, 10.855], [5.423, 8.446, 10.345], [4.277, 5.975, 9.541], [10.36, 4.816, 7.281]], "Ta": [[4.422, 0.556, 0.95], [1.821, 3.012, 1.571], [2.698, 6.007, 3.659], [2.918, 2.472, 5.221], [10.233, 2.213, 5.32], [3.005, 2.912, 9.048], [6.398, 3.023, 4.346], [10.129, 5.201, 2.846], [7.312, 0.6, 1.881], [9.773, 2.277, 8.586], [6.471, 2.959, 8.141], [7.091, 6.584, 4.282], [1.525, 0.026, 3.353], [5.022, 8.218, 2.632], [4.85, 4.474, 1.345], [9.186, 7.945, 6.647], [1.812, 8.557, 6.136], [2.69, 5.277, 6.876], [8.124, 4.514, 10.849], [3.3, 10.412, 8.375], [4.664, 10.653, 5.54]]}}, "structure_relaxed_by_dft": {"cubic_cell_side_angstrom": 10.931, "positions_angstrom": {"La": [[9.29, 8.801, 2.428], [0.822, 10.609, 0.057], [8.193, 10.365, 9.69]], "O": [[2.909, 4.648, 2.135], [3.158, 4.475, 4.952], [9.907, 8.76, 10.898], [4.168, 4.518, 10.358], [2.965, 10.798, 2.061], [8.978, 9.51, 5.244], [2.328, 1.27, 8.463], [0.842, 5.893, 3.606], [4.31, 5.699, 7.922], [7.81, 10.545, 3.307], [7.341, 7.378, 5.933], [8.944, 8.913, 8.028], [1.865, 2.79, 10.609], [7.112, 4.448, 9.0], [0.457, 9.77, 2.255], [4.533, 0.418, 7.28], [2.145, 4.548, 8.624], [8.809, 0.025, 1.016], [3.043, 6.786, 10.132], [6.347, 3.297, 6.335], [1.706, 9.313, 4.422], [5.56, 0.508, 2.564], [7.846, 1.724, 8.409], [10.867, 0.772, 4.201], [3.357, 3.282, 6.978], [0.048, 7.999, 6.061], [7.607, 2.387, 2.859], [0.451, 6.854, 9.866], [10.597, 4.024, 8.69], [4.737, 9.352, 3.89], [10.335, 6.765, 1.495], [4.833, 8.872, 0.889], [5.566, 6.83, 9.981], [2.047, 7.17, 7.758], [1.745, 9.956, 7.335], [8.901, 6.186, 10.341], [6.264, 0.719, 0.196], [3.91, 2.394, 1.145], [10.305, 0.877, 9.629], [4.765, 9.227, 9.134], [3.855, 9.13, 6.411], [3.086, 7.458, 2.662], [6.452, 3.729, 0.614], [0.279, 4.133, 1.664], [6.543, 10.468, 5.667], [0.805, 5.073, 6.505], [1.155, 2.505, 5.718], [2.873, 0.467, 4.942], [10.011, 3.684, 4.066], [6.94, 7.825, 2.847], [9.459, 6.178, 7.294], [5.182, 6.106, 1.605], [5.144, 6.553, 4.118], [4.94, 1.771, 4.927], [1.981, 9.078, 9.627], [3.479, 0.175, 10.31], [9.049, 6.599, 3.881], [7.281, 4.658, 4.47], [4.898, 2.472, 9.016], [0.85, 1.343, 1.754], [8.299, 1.387, 5.162], [9.424, 3.594, 6.637], [8.55, 4.81, 1.739], [8.997, 3.032, 10.443], [2.365, 2.406, 3.379], [10.228, 1.268, 7.054], [7.05, 8.794, 10.625], [5.271, 3.685, 3.158], [2.718, 6.8, 5.455]], "Si": [[7.955, 10.719, 4.928], [1.834, 7.492, 9.351], [10.126, 7.141, 10.836], [5.527, 8.43, 10.342], [4.287, 5.947, 9.538], [10.324, 4.825, 7.271]], "Ta": [[4.398, 0.583, 1.006], [1.721, 3.0, 1.558], [2.645, 5.929, 3.647], [2.969, 2.453, 5.182], [10.227, 2.192, 5.32], [2.999, 2.929, 9.053], [6.483, 2.932, 4.352], [10.023, 5.19, 2.859], [7.335, 0.835, 1.847], [9.762, 2.293, 8.574], [6.451, 2.974, 8.126], [7.051, 6.528, 4.323], [1.483, 10.925, 3.349], [4.947, 7.985, 2.63], [4.823, 4.336, 1.355], [9.147, 7.945, 6.551], [1.859, 8.516, 6.117], [2.695, 5.256, 6.864], [8.057, 4.525, 10.814], [3.324, 10.412, 8.42], [4.645, 10.564, 5.458]]}}, "run_times": ["melt and quench on the learned potential PET-MAD-S 1.6 (with VASP's single points, to correct its pressure), 6 runs (99 to 103 atoms): 4,128 to 11,709 s each on 4 vCPUs (AMD EPYC, Intel Xeon).", "r²SCAN+rVV10 relaxation in VASP, 6 runs (99 to 103 atoms): 502 to 5,236 s each on 16 vCPUs (AMD EPYC, Intel Xeon).", "r²SCAN response to a field in VASP, 4 runs (99 to 103 atoms): 1,619 to 3,616 s each on 16 vCPUs (AMD EPYC, Intel Xeon).", "r²SCAN+rVV10 force constants in VASP, 4 runs (99 to 103 atoms): 609 to 1,297 s each on 16 vCPUs (AMD EPYC, Intel Xeon).", "r²SCAN+rVV10 elastic constants in VASP, 6 runs (99 to 103 atoms): 910 to 2,158 s each on 16 vCPUs (AMD EPYC, Intel Xeon).", "HSE06 levels in VASP, 4 runs (99 to 103 atoms): 276 to 461 s each on 16 vCPUs (AMD EPYC, Intel Xeon).", "r²SCAN optical spectrum in VASP, 4 runs (99 to 103 atoms): 559 to 993 s each on 16 vCPUs (AMD EPYC, Intel Xeon)."]}